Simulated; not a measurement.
{"formula": "LaNi2Ga2", "space_group": "I4/mmm", "property": "plasma frequency and Fermi velocity", "method": {"name": "r²SCAN", "program": "The DFT code and BoltzTraP2 26.3.1", "known_error": "In our tests on 28 metals, its plasma frequencies missed the measured ones by 13% in the median and were mostly too high, most of all in the magnets Fe and FeSn, at 1.7 and 2.6 times the measured."}, "notes": ["BoltzTraP2 interpolated the bands from 556 irreducible k-points. The sums over the Fermi surface are at 300 K, without spin–orbit coupling. The plasma frequency is Drude's, unscreened. All electrons are taken to have one mean free path λ, which isn't calculated. Correlations that make electrons heavier are left out."], "caution": "The crystal's structure or ground state is in some doubt; see the notes after the results.", "structure": {"cell": {"a": 4.222, "c": 9.895}, "sites": [["La", "2a", 0, 0, 0], ["Ni", "4d", 0, 0.5, 0.25], ["Ga", "4e", 0, 0, 0.36]], "relaxed_in": "r²SCAN", "starting_structure": "a calculated one from the Open Quantum Materials Database"}, "values": {"plasma_frequency_eV": 4.85, "rms_fermi_velocity_1e5_m_per_s": 4.25, "resistivity_times_mean_free_path_1e-16_ohm_m2": 9.72, "lowest_plasma_frequency_eV": 4.7, "highest_plasma_frequency_eV": 5.14, "resistivity_times_mean_free_path_along_best_axis_1e-16_ohm_m2": 9.55, "resistivity_times_mean_free_path_along_worst_axis_1e-16_ohm_m2": 9.81}, "ground_state": {"method": "r²SCAN", "program": "dft", "energy_above_hull_meV_per_atom": 27, "magnetic_order": "none"}, "notes_on_the_results": {"notes": ["The plasma frequency is 4.70 eV in the ab plane and 5.14 along c, with a root mean square of 4.85. On their own k-mesh, these sums have 0.88 states per eV and atom at the Fermi level.", "The resistivity times λ is 9.81 × 10⁻¹⁶ Ω m² in the ab plane and 9.55 along c, with a harmonic mean of 9.72.", "The remaining notes are on the crystal's structure and ground state.", "Another structure of this formula, one built by analogy with a form of LaPd₂Ga₂, in space group P4/nmm, lies 17 meV per atom below the crystal."]}, "run_times": {"this_property": ["r²SCAN single point with band energies, 4 runs (5 atoms, 512 k-points): from 13 s (bands at 89 k-points) to 26 s (bands at 320 k-points) on 4 vCPUs (Intel Xeon), summing to 83 s.", "r²SCAN single point with band energies (5 atoms, 512 k-points, bands at 556 k-points): 6 s on 16 vCPUs (Intel Xeon).", "BoltzTraP2, band interpolation and Boltzmann transport, 3 runs (5 atoms, 5 bands): from 4 s (89 irreducible k-points) to 5 s (556 irreducible k-points) on 4 vCPUs (AMD EPYC), summing to 13 s.", "Together these used 8.0 vCPU-minutes."]}}